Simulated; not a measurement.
{"formula": "SrPt2Sb2", "space_group": "P4/nmm", "property": "shifts of the vibrations at Γ with pressure", "method": {"name": "harmonic modes at Γ, from force constants by perturbation theory in r²SCAN, in cells with 2% less and more volume, with the shape and atoms relaxed", "program": "The DFT code, with our own scripts for the modes and their slopes", "known_error": "In our only test on a metal, Sb, the slope was nearly twice the measured one, while in 14 insulators without moments, half of 62 measured slopes, all under 10 cm⁻¹ per GPa, were met within 0.4."}, "notes": ["A Grüneisen parameter is −d ln ν/d ln V, and a slope is that times the frequency over the bulk modulus, both at zero pressure and 0 K.", "A line whose frequency is imaginary or zero is given no shift.", "Under 50 cm⁻¹ neither a Grüneisen parameter nor a slope counts as a value, since a small error in the forces can change them much.", "In our tests, two codes' Grüneisen parameters differed by up to 0.15 for lines above 170 cm⁻¹, and mostly by up to 0.4 for those from 90 to 150, and none under 90 was compared. For a line near 90 cm⁻¹ that pressure softens fast, they were −5.9 and −4.4.", "A negative frequency is an imaginary one.", "The k-points can move a metal's low modes far: in our tests a denser mesh raised one by half in one metal, and made a large imaginary one real in another.", "The values leave out spin–orbit coupling."], "caution": "Some of these results are doubtful; see the notes after them.", "structure": {"origin_choice": 2, "cell": {"a": 4.71, "c": 10.55}, "sites": [["Sr", "2c", 0.25, 0.25, 0.2402], ["Pt", "2a", 0.75, 0.25, 0], ["Pt", "2c", 0.25, 0.25, 0.6239], ["Sb", "2b", 0.75, 0.25, 0.5], ["Sb", "2c", 0.25, 0.25, 0.8743]], "relaxed_in": "r²SCAN", "starting_structure": "a calculated one from the Materials Cloud three-dimensional crystals database, as copied in the data set Massive Atomic Diversity"}, "values": {"highest_mode_slope_cm-1_per_GPa": null, "highest_mode_gruneisen_parameter": null, "least_gruneisen_parameter_of_modes_from_50_cm-1": null, "modes": [{"frequency_cm-1": -48, "symmetry": "Eg", "allowed_in": "Raman", "gruneisen_parameter": null, "slope_cm-1_per_GPa": null, "kinetic_energy_and_motion": "Pt 75%, Sb 24%"}, {"frequency_cm-1": 40, "symmetry": "Eu", "allowed_in": "infrared", "gruneisen_parameter": null, "slope_cm-1_per_GPa": null, "kinetic_energy_and_motion": "Pt 67%, Sb 32%"}, {"frequency_cm-1": 59, "symmetry": "Eg", "allowed_in": "Raman", "gruneisen_parameter": null, "slope_cm-1_per_GPa": null, "kinetic_energy_and_motion": "Pt 83%, Sb 17%"}, {"frequency_cm-1": 70, "symmetry": "B1g", "allowed_in": "Raman", "gruneisen_parameter": null, "slope_cm-1_per_GPa": null, "kinetic_energy_and_motion": "Pt 100%"}, {"frequency_cm-1": 86, "symmetry": "Eg", "allowed_in": "Raman", "gruneisen_parameter": null, "slope_cm-1_per_GPa": null, "kinetic_energy_and_motion": "Sr 93%"}, {"frequency_cm-1": 90, "symmetry": "A2u", "allowed_in": "infrared", "gruneisen_parameter": null, "slope_cm-1_per_GPa": null, "kinetic_energy_and_motion": "Pt 83%, Sb 16%"}, {"frequency_cm-1": 93, "symmetry": "Eu", "allowed_in": "infrared", "gruneisen_parameter": null, "slope_cm-1_per_GPa": null, "kinetic_energy_and_motion": "Sr 76%, Pt 23%"}, {"frequency_cm-1": 97, "symmetry": "A1g", "allowed_in": "Raman", "gruneisen_parameter": null, "slope_cm-1_per_GPa": null, "kinetic_energy_and_motion": "Pt 71%, Sb 15%"}, {"frequency_cm-1": 102, "symmetry": "A2u", "allowed_in": "infrared", "gruneisen_parameter": null, "slope_cm-1_per_GPa": null, "kinetic_energy_and_motion": "Sr 76%, Pt 21%"}, {"frequency_cm-1": 105, "symmetry": "A1g", "allowed_in": "Raman", "gruneisen_parameter": null, "slope_cm-1_per_GPa": null, "kinetic_energy_and_motion": "Sr 85%"}, {"frequency_cm-1": 112, "symmetry": "B1g", "allowed_in": "Raman", "gruneisen_parameter": null, "slope_cm-1_per_GPa": null, "kinetic_energy_and_motion": "Sb 100%"}, {"frequency_cm-1": 144, "symmetry": "Eu", "allowed_in": "infrared", "gruneisen_parameter": null, "slope_cm-1_per_GPa": null, "kinetic_energy_and_motion": "Sb 70%, Pt 20%; stretches Pt–Sb"}, {"frequency_cm-1": 150, "symmetry": "Eu", "allowed_in": "infrared", "gruneisen_parameter": null, "slope_cm-1_per_GPa": null, "kinetic_energy_and_motion": "Sb 64%, Pt 36%; stretches Pt–Sb"}, {"frequency_cm-1": 152, "symmetry": "Eg", "allowed_in": "Raman", "gruneisen_parameter": null, "slope_cm-1_per_GPa": null, "kinetic_energy_and_motion": "Sb 73%, Pt 23%; stretches Pt–Sb"}, {"frequency_cm-1": 159, "symmetry": "A2u", "allowed_in": "infrared", "gruneisen_parameter": null, "slope_cm-1_per_GPa": null, "kinetic_energy_and_motion": "Sb 68%, Pt 22%; stretches Pt–Sb"}, {"frequency_cm-1": 174, "symmetry": "Eg", "allowed_in": "Raman", "gruneisen_parameter": null, "slope_cm-1_per_GPa": null, "kinetic_energy_and_motion": "Sb 82%, Pt 16%; stretches Pt–Sb"}, {"frequency_cm-1": 177, "symmetry": "A2u", "allowed_in": "infrared", "gruneisen_parameter": null, "slope_cm-1_per_GPa": null, "kinetic_energy_and_motion": "Sb 79%, Pt 20%; stretches Pt–Sb"}, {"frequency_cm-1": 179, "symmetry": "A1g", "allowed_in": "Raman", "gruneisen_parameter": null, "slope_cm-1_per_GPa": null, "kinetic_energy_and_motion": "Sb 85%; stretches Pt–Sb"}], "bulk_modulus_GPa": 97, "percent_change_of_axes_for_1_percent_of_volume": {"a": 0.4, "c": 0.2}}, "ground_state": {"method": "r²SCAN", "program": "dft", "energy_above_hull_meV_per_atom": 2, "magnetic_order": "none"}, "notes_on_the_results": {"notes": ["If it's really a metal, free electrons largely hide the infrared lines.", "An imaginary frequency means that in r²SCAN the crystal would distort along that vibration. Moving the atoms along the vibration at 48i cm⁻¹ would lower the space group to C2/m or P2_1/m, or further, depending on how its components are combined.", "No shift counts as a value, since the structure is unstable as calculated.", "Its harmonic spectrum, by frozen waves, has a mode of 48i cm⁻¹ at Z, so the crystal may distort at 0 K, and all of this is for the undistorted structure."]}, "run_times": {"this_property": ["r²SCAN relaxation in a fixed cell, 5 runs (10 atoms, 384 k-points): from 10 s (1 step) to 20 s (4 steps) on 16 vCPUs (AMD EPYC), summing to 73 s.", "r²SCAN DFPT Γ-point phonons with their ground state, 3 runs (10 atoms, 384 k-points): 6.5 to 8.3 min each on 16 vCPUs (AMD EPYC), summing to 23 min.", "Together these used 6.5 vCPU-hours."]}}